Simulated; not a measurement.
{"formula": "LiAuF6", "space_group": "R-3", "property": "band gap under pressure", "method": {"name": "r²SCAN, from cells of slightly less and more volume with the shape and atoms relaxed, at 0 K", "program": "dft", "known_error": "In our tests of r²SCAN on nine mostly stiff crystals without moments, the gap's dE/d ln V was on average 1.0 eV from the measured one and its dE/dP 7 meV per GPa, though a soft crystal's error per GPa can be many times that."}, "notes": ["The slopes leave out spin–orbit coupling, which can change them.", "The remaining notes are on the crystal's structure and ground state.", "In our tests on compounds of Rh, Ir, Pd, Pt or Au with oxygen or a halogen, the gap in r²SCAN was typically 30 to 50% narrower than HSE06's, which may itself be too wide."], "caution": "Some of these results are doubtful; see the notes after them.", "values": {"gap_slope_with_pressure_meV_per_GPa": -4.4, "gap_slope_with_log_volume_eV": 0.11, "least_direct_gap_slope_with_log_volume_eV": -0.35, "hydrostatic_bulk_modulus_GPa": 24.4}, "structure": {"cell": {"a": 4.961, "c": 13.644}, "sites": [["Li", "3a", 0, 0, 0], ["Au", "3b", 0, 0, 0.5], ["F", "18f", 0.0125, 0.3615, 0.248]], "relaxed_in": "r²SCAN", "starting_structure": "a calculated one from the Materials Project"}, "ground_state": {"method": "r²SCAN", "program": "dft", "energy_above_hull_meV_per_atom": 0, "band_gap_eV": 2.64, "band_gap_with_spin_orbit_eV": 2.63, "magnetic_order": "none"}, "notes_on_the_results": {"notes": ["With 2% less and more volume (steps of 0.02 in ln V), and the shape and atoms relaxed, the pressure changes by +0.54 and −0.43 GPa, which is a bulk modulus of 24.4 GPa. Each 1% of volume changes a by 0.46% and c by 0.09%.", "The r²SCAN gap changes by −1 meV when squeezed and by +3 meV when stretched, so dE/d ln V is 0.11 eV and dE/dP is −4.4 meV per GPa. The two sides differ, so that slope is rough.", "The least direct gap changes by +8 meV when squeezed and by −6 meV when stretched, so its dE/d ln V is −0.35 eV and its dE/dP is 14.2 meV per GPa.", "A slope of under 1 eV in the volume is within the method's error, so even its sign is unsure."]}, "run_times": {"this_property": ["r²SCAN relaxation in a fixed cell, 7 runs (8 atoms, 432 k-points): from 4 s (1 step) to 8 s (3 steps) on 16 vCPUs (AMD EPYC), summing to 44 s.", "r²SCAN single point with band energies, 3 runs (8 atoms, bands at 42 k-points): from 6 s (100 k-points) to 6 s (98 k-points) on 4 vCPUs (AMD EPYC), summing to 18 s.", "Together these used 13 vCPU-minutes."]}}